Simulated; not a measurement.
{"formula": "BaTiO3", "space_group": "P4mm", "property": "point defect", "of": {"defect": "Nb on Ti's site"}, "method": {"name": "r²SCAN supercell at one k-point, searched from several starting structures in PBEsol, relaxed in VASP, given its energies by single points in our DFT code, corrected for its size, and set against HSE06's band edges, with VASP's changes of energy in a larger supercell of 130 atoms", "program": "VASP 6.6.1 for the supercells' structures, with our DFT code for their energies, our DFT code for the band edges and the permittivity, and pydefect 0.10.1 for the correction", "known_error": "Twenty donors' levels were 0.15 eV from measured ones on average, but the seven deeper than 0.1 eV were 0.4 off and the worst 1.4; formation energies were 0.5 eV off for Schottky and Frenkel pairs, nearly all in halides, and a like calculation of neutral oxygen vacancies was 0.8 eV off; those tests had no larger supercell. All those tests but the oxygen vacancies' had VASP's energies for the supercells, and not our DFT code's. The cells weren't relaxed again in our DFT code, which would usually change the energies only slightly."}, "notes": ["Only the nearest neighbours are listed, so longer bonds may be left out. In such a compound of Ti, HSE06's gap may be too wide as well as too narrow, and the levels' depths err with it. The edges' error also passes into the formation energies of charged states, and of those with a shallow or localised carrier.", "The remaining notes are on the crystal's structure and ground state.", "The gap in r²SCAN is typically 20 to 30% too narrow, by our tests."], "caution": "Some of these results are doubtful; see the notes after them.", "values": {"host_band_gap_eV": 3.31, "stable_charges": [1, 0], "further_charges_may_be_stable": true, "transition_levels": [{"charges": "+1/0", "above_valence_band_eV": 3.31, "below_conduction_band_eV": 0.0, "kind": "shallow donor"}], "formation_energy_with_fermi_level_at_valence_band_top_eV": {"+1": -3.03, "0": 0.28}, "formation_energy_with_fermi_level_in_mid_gap_eV": -1.37, "growth_for_these_energies": {"favours_the_defect": "most", "chemical_potentials_from_elements_at_0_K_eV": {"Nb": -2.12, "Ti": -3.32}, "in_equilibrium_with": ["solid Ba₃Ti₂NbO₉ from Alexandria"]}}, "structure": {"cell": {"a": 3.972, "c": 4.113}, "sites": [["Ba", "1a", 0, 0, 0], ["Ti", "1b", 0.5, 0.5, 0.4819], ["O", "1b", 0.5, 0.5, 0.0391], ["O", "2c", 0.5, 0, 0.5222]], "relaxed_in": "r²SCAN", "starting_structure": "a measured one from the Crystallography Open Database"}, "ground_state": {"method": "r²SCAN", "program": "our DFT code", "energy_above_hull_meV_per_atom": 0, "magnetic_order": "none"}, "notes_on_the_results": {"notes": ["By its imaginary polar vibration the perfect crystal would distort at 0 K, and these numbers are for the undistorted form.", "Charges from +1 to −1 were calculated, in a supercell of 60 atoms whose images lie 9.8 Å apart. There, at one mean-value k-point, away from Γ, VASP relaxed nine defect structures with PBEsol, and then, with r²SCAN, the best at each charge that the defect held. A relaxation stops, often at its first step in the second functional, once it is predicted to gain under 4 meV more in the first or 8 meV in the second, and that gain is counted. One that runs out of steps may have up to 50 meV left. The size correction (after Kumagai and Oba) uses a static permittivity taken as 21 to over 200 by axis. In our DFT code's perturbation theory with r²SCAN a polar vibration is imaginary, at 129i cm⁻¹, so the crystal has no static permittivity of its own, and that vibration is taken as real and very soft.", "Aligned by the mean electrostatic potential, HSE06's valence-band top lies 0.71 eV below r²SCAN's, and its conduction-band bottom 0.42 eV above r²SCAN's, whose gap is 2.18 eV with the supercell's settings. Unless it is said below, a deep level stays put while those edges move, so its depth changes by that edge's shift.", "The formation energies and levels are from single points in our DFT code with r²SCAN, at the same k-point, on the structures that VASP relaxed: the perfect cell's and the defect's at a charge of +1. The elements' energies are our DFT code's too, as the chemical potentials are. The structures, the spins, the orbitals that decide which states count, the band masses and the changes in the larger supercell are VASP's. So are r²SCAN's own gap and band edges above.", "With r²SCAN, VASP also relaxed the states that are stable or nearly so in a larger supercell, of 130 atoms whose images lie 12.6 Å apart, and corrected them likewise. That changed their energies by +0.01 eV at +1. The results include those changes, while the structures and any other state's energy are the first cell's. Counting from the valence-band top, the first cell alone gave (+1/0) shallow, under 0.01 eV from the conduction-band bottom by a hydrogen-like model.", "The level (+1/0) is shallow: no deeper state of its electron was found by a search that began in PBEsol, and a hydrogen-like model with a calculated band mass of 0.67 free-electron masses binds it by under 0.01 eV.", "At a charge of +1, it has 6 O at 1.93 to 2.18 Å, where Ti had 6 O at 1.82 to 2.29 Å.", "Where Nb has a partly filled d or f shell, its levels are less sure, since r²SCAN misplaces such a shell. At a charge of −1 the extra electrons spread widely from each of the search's usual starting structures that settled in PBEsol, whose conduction band lies too low. So four distorted starting structures were relaxed again at a k-point where that band lies 0.15 eV higher. None gave a settled structure with those electrons localised in the gap. A DX centre isn't ruled out.", "O₂ is taken as no richer than at 1000 K and 1 bar, and all else is at 0 K. With the Fermi level less than 3.03 eV above the valence-band top its energy is below zero, so it would form until it had pushed the Fermi level back.", "Another form of this crystal is 2 meV per atom lower, so this one may be unstable to a distortion that this supercell can't hold."]}, "run_times": {"this_property": ["Our DFT code, r²SCAN single point, 3 runs: from 5 s (5 atoms, 128 k-points) to 17 s (60 atoms, 1 k-point, charged cell) on 4 vCPUs, summing to 37 s.", "Our DFT code, HSE06 single point (5 atoms, 128 k-points): 11 s on 16 vCPUs (AMD EPYC).", "Our DFT code, r²SCAN single point with band energies (5 atoms, 250 k-points, bands at 4 k-points): 5 s on 4 vCPUs (AMD EPYC).", "Our DFT code, r²SCAN DFPT Γ-point phonons, permittivity and Born charges with their ground state (5 atoms, 250 k-points, further k-points of its own for the field's response): 31 s on 4 vCPUs (Intel Xeon).", "pydefect, finite-size charge corrections, 12 runs: 2 to 4 s each on 4 vCPUs (AMD EPYC), summing to 33 s.", "Its runs, timed or not, include those on the perfect crystal, and any on an element, but not those behind its hull of competing phases."]}}